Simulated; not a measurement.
{"formula": "Ba3Ag3Au", "space_group": "C2/m", "property": "plasma frequency and Fermi velocity", "method": {"name": "r²SCAN", "program": "The DFT code and BoltzTraP2 26.3.1", "known_error": "In our tests on 28 metals, its plasma frequencies missed the measured ones by 13% in the median and were mostly too high, most of all in the magnets Fe and FeSn, at 1.7 and 2.6 times the measured."}, "notes": ["BoltzTraP2 interpolated the bands from 7922 irreducible k-points. The sums over the Fermi surface are at 300 K, without spin–orbit coupling. The plasma frequency is Drude's, unscreened. All electrons are taken to have one mean free path λ, which isn't calculated. Correlations that make electrons heavier are left out."], "values": {"plasma_frequency_eV": 2.64, "rms_fermi_velocity_1e5_m_per_s": 3.64, "resistivity_times_mean_free_path_1e-16_ohm_m2": 28.1, "lowest_plasma_frequency_eV": 2.33, "highest_plasma_frequency_eV": 3.0, "resistivity_times_mean_free_path_along_best_axis_1e-16_ohm_m2": 23.9, "resistivity_times_mean_free_path_along_worst_axis_1e-16_ohm_m2": 35.3}, "structure": {"cell": {"a": 12.172, "b": 4.745, "c": 17.22, "beta": 110.26}, "sites": [["Ba", "4i", 0.0265, 0, 0.2665], ["Ba", "4i", 0.1765, 0, 0.5779], ["Ba", "4i", 0.3249, 0, 0.9043], ["Ag", "4i", 0.0577, 0, 0.9438], ["Ag", "4i", 0.3216, 0, 0.2682], ["Ag", "4i", 0.4719, 0, 0.5771], ["Au", "4i", 0.3936, 0, 0.1258]], "relaxed_in": "r²SCAN", "starting_structure": "a calculated one from the Alexandria database"}, "ground_state": {"method": "r²SCAN", "program": "dft", "energy_above_hull_meV_per_atom": 26, "magnetic_order": "none"}, "notes_on_the_results": {"notes": ["The plasma frequency is 3.00 eV at 9° from the normal to the ab plane, 2.55 along b and 2.33 at 9° from a, with a root mean square of 2.64. On their own k-mesh, these sums have 0.67 states per eV and atom at the Fermi level.", "The resistivity times λ is 23.9 × 10⁻¹⁶ Ω m² at 2° from c, 27.4 along b and 35.3 at 2° from the normal to the bc plane, with a harmonic mean of 28.1."]}, "run_times": {"this_property": ["r²SCAN single point with band energies, 23 runs (14 atoms, 120 k-points): from 20 s (bands at 58 k-points) to 98 s (bands at 881 k-points) on 16 vCPUs (AMD EPYC), summing to 26 min.", "BoltzTraP2, band interpolation and Boltzmann transport, 5 runs (14 atoms, 8 bands): from 2 s (58 irreducible k-points) to 39 s (2,998 irreducible k-points) on 4 vCPUs (Intel Xeon), summing to 51 s.", "BoltzTraP2, band interpolation and Boltzmann transport (14 atoms, 8 bands, 7,922 irreducible k-points): 3.5 min on 32 vCPUs (AMD EPYC).", "Together these used 8.7 vCPU-hours."]}}